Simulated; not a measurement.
{"formula": "TaSi2", "space_group": "P6_222", "property": "dilute substitutional solute", "of": {"solute": "Pt"}, "method": {"name": "r²SCAN supercell, relaxed in a fixed cell and corrected for its strain", "program": "dft", "known_error": "In pure non-magnetic metals, plain r²SCAN missed 22 measured heats of solution by 0.13 eV on average and up to 0.5, 32 changes of volume by 0.6 Å³ and up to 3.8, with transition metals' the worst, and 18 bindings with a vacancy by 0.07 eV and up to 0.2, and all three heats at saturation were 0.3 to 0.7 eV too high; no compound was checked."}, "notes": ["One atom of Pt took the place of one of Si or Ta in a supercell of 72 atoms that repeats every 9.6 Å, and the atoms were relaxed in the fixed cell. Each of two unlike sites was calculated.", "No site between the atoms was calculated. Each relaxation kept its starting symmetry, so a lower form with less would have been missed. Zero-point motion and the entropy of vibrations are left out.", "The values leave out spin–orbit coupling."], "structure": {"cell": {"a": 4.78, "c": 6.555}, "sites": [["Ta", "3c", 0.5, 0, 0], ["Si", "6i", 0.1583, 0.3166, 0]], "relaxed_in": "r²SCAN", "starting_structure": "a calculated one from the Materials Project"}, "values": {"replaces": "Si", "heat_of_solution_from_its_element_eV": 0.3, "chemical_potential_of_the_replaced_atom_for_that_heat_from_its_element_eV": -0.22, "heat_of_solution_at_saturation_eV": 1.45, "change_of_volume_Å3_per_solute_atom": 5.9, "strongest_binding_with_a_neighbouring_vacancy_that_is_not_rare_at_that_chemical_potential_eV": -0.04, "that_vacancy_is_of": "Si"}, "ground_state": {"method": "r²SCAN", "program": "dft", "energy_above_hull_meV_per_atom": 0, "magnetic_order": "none"}, "notes_on_the_results": {"notes": ["Its heat of solution on Si is 0.30 eV, counted from fcc Pt (space group Fm-3m). That is for the growth of the host that favours the solute most, with a chemical potential, counted from the element at 0 K, of −0.22 eV for Si, in equilibrium with solid Ta₅Si₃ from the Materials Project. It would be 0.71 eV on Ta, in the growth that favours each. So those differences aren't site preferences. In a growth in which the host is poorest in Si, the Pt prefers the site of Si to that of Ta by 0.85 eV. In a growth in which the host is poorest in Ta, the Pt prefers the site of Si to that of Ta by 0.19 eV. At saturation the heat on Si is 1.45 eV, with chemical potentials, counted from the elements at 0 K, of −1.16 eV for Pt and −0.22 eV for Si, in equilibrium with solid Ta₅Si₃ from the Materials Project and solid PtSi from the Materials Project. The higher that is, the less dissolves.", "Relaxing moves the nearest atoms: 5 Si by 0.08 Å inwards on average; 5 Ta by 0.08 Å outwards on average. By the cell's stress and the host's bulk modulus, each atom of Pt would swell the crystal by 5.9 Å³, or 41% of a mean atom's volume. For the fixed cell's strain, 0.01 eV has been taken off its energy there. The Pt has next to no moment.", "Its binding energy with a vacancy of Si at 2.55 Å is −0.04 eV, so they repel. There the Pt, which is on Si, moves 0.06 Å towards the empty site. With other neighbours it is 0.56 eV for Ta at 2.73 Å, 0.37 eV for Ta at 2.60 Å, 0.26 eV for Ta at 2.83 Å and −0.19 eV for Si at 2.62 Å, and no more for the rest. Each is counted from the solute and the vacancy in cells of their own, with every cell corrected for its strain. A lone vacancy takes 1.79 eV on Si and 2.57 eV on Ta, in the growth for which the heat of solution is given. A kind that takes over 0.3 eV more than the cheapest is rare, and its binding doesn't count."]}, "run_times": {"this_property": ["Choice of a supercell: 3 s on 16 vCPUs (AMD EPYC).", "r²SCAN single point, 3 runs (9 atoms, 1,440 k-points): 17 to 19 s each on 4 vCPUs (AMD EPYC), summing to 53 s.", "r²SCAN single point, 26 runs: from 62 s (71 atoms, 18 k-points, spin-polarised) to 7.3 min (71 atoms, 180 k-points) on 16 vCPUs (AMD EPYC), summing to 69 min.", "r²SCAN relaxation in a fixed cell, 20 runs (18 k-points): from 38 s (72 atoms, 4 steps) to 2.2 min (71 atoms, 7 steps) on 16 vCPUs, summing to 20 min.", "Together these used 24 vCPU-hours.", "Its runs, timed or not, include those on the perfect crystal, but not any shared ones behind its elements' energies and its competing phases."]}}